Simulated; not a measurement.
{"formula": "SnGeF6", "space_group": "C2/m", "property": "band gap", "method": {"name": "HSE06, without phonons or spin–orbit coupling, but for the values that name the coupling", "program": "dft"}, "notes": ["HSE06's band edges were sought on its k-mesh, at points where the ground state's bands lie at or near their edges, and where its own levels pointed to a narrower gap. So a place that symmetry doesn't fix is usually taken from those bands, and is only rough.", "The change that spin–orbit coupling makes to the gap is from HSE06 made self-consistent with it.", "Coordinates of k are in the reciprocal axes of the conventional cell."], "structure": {"cell": {"a": 6.74, "b": 6.614, "c": 5.008, "beta": 109.04}, "sites": [["Sn", "2a", 0, 0, 0], ["Ge", "2d", 0, 0.5, 0.5], ["F", "4i", 0.2358, 0, 0.5089], ["F", "8j", 0.0808, 0.3108, 0.7749]], "relaxed_in": "r²SCAN", "starting_structure": "a calculated one from the Open Quantum Materials Database"}, "values": {"band_gap_eV": 5.6, "gap_type": "indirect", "valence_top_at": "near k = (0, 0.55, 0.49)", "conduction_bottom_at": "zone-boundary point k = (0.5, 0.5, 0)", "least_direct_gap_eV": 5.93, "least_direct_gap_at": "zone-boundary point k = (0.5, 0.5, 0)", "band_gap_with_spin_orbit_eV": 5.55, "least_direct_gap_with_spin_orbit_eV": 5.88}, "ground_state": {"method": "r²SCAN", "program": "dft", "energy_above_hull_meV_per_atom": 38, "band_gap_eV": 4.7, "band_gap_with_spin_orbit_eV": 4.65, "magnetic_order": "none"}, "notes_on_the_results": {"notes": ["The remaining notes are on the crystal's structure and ground state.", "The crystal lies 38 meV per atom above another structure of this formula, one from Alexandria in space group C2/c."], "on_the_method": {"known_error": "In our tests on ten ionic halides to which it gave 4 to 6 eV, HSE06 was 1.1 to 2.6 eV narrower than the measured band gap."}}, "run_times": {"this_property": ["HSE06 single point with band energies, 2 runs (8 atoms): 8 s (45 k-points, bands at 2 k-points) and 11 s (48 k-points, bands at 5 k-points) on 16 vCPUs (AMD EPYC).", "HSE06+SOC single point with band energies (8 atoms, 45 k-points, bands at 2 k-points): 40 s on 16 vCPUs (AMD EPYC).", "Together these used 16 vCPU-minutes."]}}